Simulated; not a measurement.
{"formula": "PtCu2Au8", "space_group": "C2/m", "property": "Bader charges", "method": {"name": "r²SCAN, with Bader's analysis of the density", "program": "our DFT code", "known_error": "In our tests on over 100 crystals, our DFT code's and VASP's mean charges of an element differed by 0.01 e in the median, and by about 0.3 e at most, in perchlorates, where our DFT code's match a calculation with all the electrons."}, "notes": ["Sites are numbered by element in the order of the structure's list, and are given only where an element's atoms differ by 0.05 e or more.", "A Bader charge is not an oxidation state: in a salt it's usually smaller, and in an alloy it also counts how the atoms share the space.", "Our own script averages the atoms' charges, and gives any maximum of the density on a bond between two like atoms of a non-metal or metalloid to those atoms.", "Electrons between the atoms, as in an electride, count as an atom's unless the density has a maximum there.", "The values leave out spin–orbit coupling."], "values": {"mean_charges_e": {"Pt": -0.13, "Cu": 0.42, "Au": -0.09}, "charges_of_unlike_sites_e": {"Au1": -0.12, "Au2": -0.09, "Au3": -0.12, "Au4": -0.03}, "mean_basin_volumes_Å3": {"Pt": 17.3, "Cu": 11.2, "Au": 17.4}}, "structure": {"cell": {"a": 14.342, "b": 4.077, "c": 6.416, "beta": 107.38}, "sites": [["Pt", "2a", 0, 0, 0], ["Cu", "4i", 0.2738, 0, 0.36], ["Au", "4i", 0.1007, 0, 0.4605], ["Au", "4i", 0.1816, 0, 0.9158], ["Au", "4i", 0.3551, 0, 0.7967], ["Au", "4i", 0.454, 0, 0.2705]], "relaxed_in": "r²SCAN", "starting_structure": "a calculated one from the Alexandria database"}, "ground_state": {"method": "r²SCAN", "program": "our DFT code", "energy_above_hull_meV_per_atom": 40, "magnetic_order": "none"}, "run_times": {"this_property": ["Our DFT code, r²SCAN single point with Bader charges (11 atoms, 540 k-points): 14 s on 16 vCPUs (AMD EPYC)."]}}